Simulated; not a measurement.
{"formula": "C6H6Br2Cl2CuN4", "space_group": "P2_1/c", "property": "relaxed structure and formation energy", "method": {"name": "r²SCAN+rVV10", "program": "dft", "known_error": "On molecular and organic crystals with hydrogen in our tests, none with a Hubbard U, it put 14 formation energies 0.1 eV per atom below their measured enthalpies, and made volumes 5% too small, on average. Its competing phases and elements may have used any of our builds. Put on one zero, their energies agreed within 0.13 meV per atom in nine of ten, but about one magnetic run in fifty ended in another state."}, "notes": ["The hull is built from a list of measured and predicted phases of these elements, in the same method. Most of those were relaxed by a learned potential and then loosely by DFT, which in a few left the potential's cell as it was.", "In our tests the cohesive energies of 22 transition metals missed by 0.4 eV per atom on average, and a compound carries its elements' errors in proportion.", "The formation energy leaves out zero-point energy, which matters with so much hydrogen, and in our tests those of compounds rich in N–H bonds lay 0.06 to 0.19 eV per atom below their measured enthalpies.", "An organic compound can lie far above the hull and still keep, since its bonds change only over high barriers.", "The groups are judged by their atoms' distances, and leave out bonds to metals.", "A label such as C1 counts that element's sites, in the structure's order.", "Another structure of this formula may hold other molecules, as an isomer does, and then isn't a form of the same compound.", "r²SCAN binds monovalent Cu in halides too weakly against divalent Cu and the metal, by 0.3 to 0.5 eV for each Cu atom in our tests against measurement. So it makes the real CuCl, CuBr and CuI unstable, and halides with less Cu too stable.", "Without a U, the gap in r²SCAN+rVV10 of a compound with moments on an open d shell can be several times too narrow.", "r²SCAN+rVV10 can choose the wrong magnetic order, or give one to a crystal that really has none."], "caution": "Some of these results are doubtful; see the notes after them.", "values": {"formation_energy_eV_per_atom": -0.094, "energy_above_hull_meV_per_atom": 289, "cohesive_energy_eV_per_atom": 4.34, "band_gap_eV": 1.29, "gap_is_direct": false, "least_direct_gap_eV": 1.33, "density_g_per_cm3": 2.6, "volume_Å3_per_atom": 13.01, "magnetic_order": "ferromagnetic", "kind_of_order_is_decided_in_this_method": false, "net_moment_μB_per_formula_unit": 1.0, "covalent_groups_of_non_metals_per_formula_unit": {"C3H3BrN2": 2}, "dimensions_of_bonding": 1, "is_polar": false, "nearest_neighbours_Å": {"N–H": 1.02, "C–H": 1.08, "C–N": 1.34, "C–C": 1.38, "C–Br": 1.87, "Cu–N": 1.97, "H–Cl": 2.25}, "neighbours": {"Cu": "2 N at 1.97 Å (180° apart) and 4 Cl (2 at 2.35 and 2 at 2.84 Å) [CuN₂Cl₄ octahedron, uneven bonds; 2 more N at 2.92 Å]", "C1 and C3": "1 H at 1.08 Å, 1 N at 1.34 Å and 1 C at 1.38 to 1.40 Å (N–C–C 106 to 109°)", "C2": "2 C at 1.38 and 1.40 Å (107° apart) and 1 Br at 1.87 Å", "N1": "1 C at 1.34 Å, 1 N at 1.34 Å (C–N–N 106°) and 1 Cu at 1.97 Å", "N2": "1 H at 1.02 Å, 1 C at 1.34 Å and 1 N at 1.34 Å (C–N–N 112°)", "H1 and H3": "1 C at 1.08 Å", "H2": "1 N at 1.02 Å, facing 1 Cl at 2.25 Å (N–H···Cl 127°)", "Br": "1 C at 1.87 Å", "Cl": "1 H at 2.25 Å (bonded to another atom) and 2 Cu at 2.35 and 2.84 Å (Cu–Cl–Cu 92°)"}, "shortest_distances_of_other_pairs_Å": {"Cu–C": 3.03, "Cu–Cu": 3.74}, "lowest_mixture_of_other_formulas": [{"formula": "NH4Cl", "space_group": "P-43m", "share_of_atoms": 0.357, "formation_energy_eV_per_atom": -0.706, "structure_is_from": "the Materials Project"}, {"formula": "C", "share_of_atoms": 0.286}, {"formula": "N2", "space_group": "P4_2/mnm", "share_of_atoms": 0.119, "formation_energy_eV_per_atom": -0.047, "structure_is_from": "the Materials Project"}, {"formula": "NH4Br3", "space_group": "Pnma", "share_of_atoms": 0.095, "formation_energy_eV_per_atom": -0.467, "structure_is_by_analogy": true}, {"formula": "CuBr2", "space_group": "C2/m", "share_of_atoms": 0.089, "formation_energy_eV_per_atom": -0.422, "structure_is_from": "the Materials Project"}, {"formula": "CuCl2", "space_group": "C2/m", "share_of_atoms": 0.054, "formation_energy_eV_per_atom": -0.804, "structure_is_from": "the Materials Project"}], "energy_above_that_mixture_meV_per_atom": 289}, "measured": ["The calculation began from the structure of COD 2003712 (Valle et al., Acta Crystallographica C, 1995, doi:10.1107/S0108270195000163).", "Measured: volume 13.75 Å³/atom (295 K, diffraction)."], "structure": {"cell": {"a": 3.742, "b": 14.991, "c": 9.765, "beta": 93.71}, "sites": [["Cu", "2a", 0, 0, 0], ["C", "4e", 0.0318, 0.1959, 0.7064], ["C", "4e", 0.145, 0.6325, 0.8754], ["C", "4e", 0.1774, 0.5568, 0.7939], ["N", "4e", 0.0279, 0.573, 0.6685], ["N", "4e", 0.096, 0.1571, 0.8292], ["H", "4e", 0.1146, 0.2366, 0.186], ["H", "4e", 0.234, 0.18, 0.9155], ["H", "4e", 0.3006, 0.4935, 0.8186], ["Br", "4e", 0.3076, 0.6439, 0.0596], ["Cl", "4e", 0.4259, 0.0997, 0.1003]], "relaxed_in": "r²SCAN+rVV10", "before_relaxation": {"source": "a measured one from the Crystallography Open Database", "space_group": "P2_1/c", "cell": {"a": 3.851, "b": 15.077, "c": 9.99, "beta": 95.2}, "sites": [["Cu", "2a", 0, 0, 0], ["C", "4e", 0.027, 0.1949, 0.7093], ["C", "4e", 0.152, 0.6314, 0.8722], ["C", "4e", 0.181, 0.5585, 0.7914], ["N", "4e", 0.037, 0.5734, 0.6664], ["N", "4e", 0.091, 0.1574, 0.8306], ["H", "4e", 0.08, 0.241, 0.184], ["H", "4e", 0.14, 0.17, 0.9], ["H", "4e", 0.27, 0.512, 0.829], ["Br", "4e", 0.3083, 0.6438, 0.0537], ["Cl", "4e", 0.4151, 0.0988, 0.1002]]}}, "notes_on_the_results": {"notes": ["DFT reaches this structure both by itself and after a learned potential has taken the relaxation's first steps. No distortion of lower symmetry was looked for, except any that an order of spins or orbitals brings, so the crystal may be unstable against one.", "The lowest orders that were compared lie within 1 meV per magnetic atom of each other, so in this method the crystal would order only below about 10 K, if at all, unless other pairs of spins couple more strongly.", "Its volume ends 5% smaller than in the measured structure from which it began. The calculation leaves out thermal and zero-point expansion.", "Through its 2 N and 4 Cl, Cu shares edges with 2 Cu. That count leaves out C and Br.", "The strongest bonds, judged by their lengths, form chains, and the shortest contact between those is H–Cl at 2.53 Å. Between atoms other than H it is Br–Cl at 3.47 Å.", "The formation energy is relative to fcc Cu, graphite, N₂ molecules, H₂ molecules, solid Br₂ and Cl₂ molecules.", "Another structure of this formula, in space group C2/c, lies 57 meV per atom below the crystal. That structure has a formation energy of −0.151 eV per atom and 13.9 Å³ per atom, and is listed with 42 atoms in its primitive cell. On its own mesh of k-points, that structure's gap is 1.0 eV in r²SCAN+rVV10 (a full calculation may find another magnetic order, and a gap that differs by about 1 eV). The Materials Project or the COD lists a sample in that space group.", "The relaxed crystal is itself among the listed phases, and the Materials Project or the COD lists a sample in its space group.", "The magnetic order is undecided, since the lowest states are too close to rank with confidence.", "The gap depends on the order: in r²SCAN+rVV10 and on the same k-points, another state, with opposed spins and no net moment, has a gap that is 0.15 eV wider.", "The band gap is indirect, from Γ to the zone-boundary point k = (0.5, 0, −0.5). Both edges of the gap belong to the minority spin. The least direct gap within one spin lies at Γ. Here k is in the reciprocal axes of the conventional cell."]}, "run_times": {"relaxation_and_ground_state": ["The learned potential PET-MAD, first guess at the structure, which DFT may not use (42 atoms): 27 s on 4 vCPUs (AMD EPYC).", "r²SCAN+rVV10 single point, 10 runs (spin-polarised): from 9 s (42 atoms, 12 k-points, light settings) to 17 s (84 atoms, 8 k-points, light settings) on 16 vCPUs (AMD EPYC), summing to 2.1 min.", "r²SCAN+rVV10 single point (42 atoms, 12 k-points, light settings): 16 s on 4 vCPUs (AMD EPYC).", "r²SCAN+rVV10 relaxation, 5 runs (spin-polarised): from 25 s (42 atoms, 12 k-points, 9 steps) to 2.1 min (84 atoms, 40 k-points, 2 steps) on 16 vCPUs, summing to 4.8 min.", "r²SCAN+rVV10 single point with band energies, 3 runs (42 atoms, 80 k-points, spin-polarised): from 35 s (bands at 15 k-points) to 54 s (bands at 56 k-points) on 16 vCPUs (AMD EPYC), summing to 2.2 min.", "Together these used 2.5 vCPU-hours."]}}